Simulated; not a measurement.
{"formula": "Tl3BiSb2Te6", "space_group": "C2/m", "property": "spin–orbit splittings at the band edges", "method": {"name": "r²SCAN with spin–orbit coupling", "program": "dft", "known_error": "In our tests on 11 semiconductors with no atom heavier than tellurium, r²SCAN's split-off energies were typically 5% under the measured ones (in Carrier and Wei, arXiv:cond-mat/0403409), while its gaps are usually too narrow, and its spin splittings have had only one test against measurement (Sakano et al., arXiv:1205.3005)."}, "notes": ["The bands, and so the gap, were made self-consistent with spin–orbit coupling, with no atom moved.", "The crystal has an inversion, which with time reversal keeps every level twofold, so no band's spins are split.", "Coordinates of k are in the reciprocal axes of the conventional cell.", "The remaining notes are on the crystal's structure and ground state.", "The ground state's two gaps alone don't show whether spin–orbit coupling has inverted the bands.", "Without spin–orbit coupling, the gap in r²SCAN+rVV10 of a compound of Pb, Bi or Po can be far wider than the real one, as it is in PbTe and Bi₂Te₃.", "With spin–orbit coupling a gap in r²SCAN+rVV10 is usually too narrow, unless the bands are inverted, so it needn't be nearer the real one than the gap without."], "caution": "Some of these results are doubtful; see the notes after them.", "structure": {"cell": {"a": 7.736, "b": 13.395, "c": 8.231, "beta": 108.23}, "sites": [["Tl", "2a", 0, 0, 0], ["Tl", "4g", 0, 0.3366, 0], ["Bi", "2d", 0, 0.5, 0.5], ["Sb", "4h", 0, 0.1671, 0.5], ["Te", "4i", 0.2342, 0, 0.7206], ["Te", "8j", 0.244, 0.3305, 0.7233]], "relaxed_in": "r²SCAN+rVV10", "starting_structure": "a calculated one from the Alexandria database"}, "values": {"r²SCAN_gap_without_the_coupling_eV": 0.31, "r²SCAN_gap_with_the_coupling_eV": 0.17, "valence_top_at": "Γ", "conduction_bottom_at": "zone-boundary point k = (0, 1, 0)", "valence_spin_splitting_meV": 0, "valence_spin_splitting_coefficient_α_eV_Å": 0, "conduction_spin_splitting_meV": 0, "conduction_spin_splitting_coefficient_α_eV_Å": 0}, "ground_state": {"method": "r²SCAN+rVV10", "program": "dft", "energy_above_hull_meV_per_atom": 1, "magnetic_order": "none"}, "notes_on_the_results": {"notes": ["In so narrow a gap the coupling may have inverted the bands, which this calculation doesn't check.", "Without the coupling, the conduction edge at Γ has three levels within 606 meV. With it, the second pair of levels there lies 746 meV higher than the first, and the third 936 meV higher. The closest fit to one threefold level has a split-off energy of 613 meV. That doesn't count as a value, since levels so far apart may be unrelated, and fit by chance.", "Without the coupling, the valence edge isn't a threefold level that lies clear of the other bands, so it gets no split-off energy."]}, "run_times": {"this_property": ["r²SCAN single point, 2 runs (12 atoms): 10 s (3×3×3 k-mesh) and 34 s (100 k-points) on 4 vCPUs (Intel Xeon).", "r²SCAN single point with band energies, 2 runs (12 atoms, 63 k-points): 11 s (bands at 118 k-points) and 16 s (bands at 30 k-points) on 16 vCPUs.", "r²SCAN single point with band energies (12 atoms, 63 k-points, bands at 5 k-points): 22 s on 4 vCPUs (Intel Xeon).", "r²SCAN+SOC single point with band energies (12 atoms, 36 k-points, with a search for the band edges over many further k-points): 16 s on 16 vCPUs (Intel Xeon).", "Together these used 16 vCPU-minutes."]}}